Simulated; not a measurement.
{"formula": "Rb2Mg3F8", "space_group": "C2/m", "property": "electric field gradients and quadrupole couplings", "method": {"name": "r²SCAN", "program": "dft", "known_error": "In our tests on 74 crystals, 83 quadrupole couplings of various elements lay typically 10% from the measured ones, and within 25% four times in five, though small ones can be far off."}, "notes": ["The gradients are for atoms at rest. Vzz is the tensor's principal value of largest size. A coupling is the size of eQVzz/h, for the isotope's tabulated quadrupole moment Q (Stone, IAEA, INDC(NDS)-0833, 2021). A site's number counts its element's sites in the structure's order.", "The remaining notes are on the crystal's structure and ground state.", "The gap of a halide in r²SCAN is typically 25 to 35% too narrow, by our tests."], "caution": "Some of these results are doubtful; see the notes after them.", "structure": {"cell": {"a": 13.038, "b": 6.233, "c": 5.293, "beta": 108.43}, "sites": [["Rb", "4i", 0.2738, 0, 0.8274], ["Mg", "2a", 0, 0, 0], ["Mg", "4h", 0, 0.259, 0.5], ["F", "4i", 0.0831, 0, 0.3972], ["F", "4i", 0.4053, 0, 0.5266], ["F", "8j", 0.0834, 0.2167, 0.8777]], "relaxed_in": "r²SCAN", "starting_structure": "a calculated one from the Alexandria database"}, "values": {"sites": {"Rb": {"Vzz_1e21_V_per_m2": -8.59, "asymmetry": 0.35, "isotope": "87Rb", "quadrupole_coupling_size_MHz": 27.7, "highest_NQR_line_MHz": 14.1}, "Mg1": {"Vzz_1e21_V_per_m2": 1.63, "asymmetry": 0.55, "Vzz_axis": "at 79° to its shortest bond (to F)", "isotope": "25Mg", "quadrupole_coupling_size_MHz": 7.86, "highest_NQR_line_MHz": 2.24}, "Mg2": {"Vzz_1e21_V_per_m2": 1.23, "asymmetry": 0.68, "Vzz_axis": "at 86° to its shortest bond (to F)", "isotope": "25Mg", "quadrupole_coupling_size_MHz": 5.93, "highest_NQR_line_MHz": 1.65}, "F1": {"Vzz_1e21_V_per_m2": -2.34, "asymmetry": 0.43}, "F2": {"Vzz_1e21_V_per_m2": 3.27, "asymmetry": 0.91}, "F3": {"Vzz_1e21_V_per_m2": -3.2, "asymmetry": 0.83}}}, "ground_state": {"method": "r²SCAN", "program": "dft", "energy_above_hull_meV_per_atom": 64, "magnetic_order": "none"}, "notes_on_the_results": {"notes": ["Where the asymmetry is near 1, Vzz's sign and axis say little."]}, "run_times": {"this_property": ["r²SCAN single point with electric field gradients (13 atoms, 192 k-points): 32 s on 4 vCPUs (Intel Xeon)."]}}